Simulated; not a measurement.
{"formula": "LiSmGe", "space_group": "P-62m", "property": "optical response and colour of a metal", "method": {"name": "r²SCAN", "program": "our DFT code", "known_error": "In our tests on 21 metals, its reflectance near 633 nm missed the measured one by 4 percentage points in the median, but by 19 to 28 in copper, TiN and AuAl₂, and in an earlier test by 38 in VN."}, "notes": ["The spectrum is that of independent particles, without local fields or spin–orbit coupling. The free electrons' damping isn't calculated, but taken as 0.1 eV. The transitions between bands are smeared by 0.1 eV, and their lifetimes, which would smooth peaks and dips, are left out.", "A reflectance is a flat surface's at normal incidence, and the colour is that of its mirror reflection in daylight. They and ε are means over polarisations. The film is free-standing and has that mean ε, and the sunlight is AM1.5G. The sphere is far smaller than the wavelength, and a value for a range is a mean over photon energy.", "The 4f electrons of Sm are held in the core, so every transition from or to them is missing.", "The remaining notes are on the crystal's structure and ground state.", "Sm is calculated as trivalent, with its 4f electrons held in the core, so their moment and levels are left out. Its PAW file is pslibrary's, regenerated with an added f projector that was set by agreement with VASP."], "caution": "Some of these results are doubtful; see the notes after them.", "structure": {"cell": {"a": 7.214, "c": 4.303}, "sites": [["Li", "3f", 0.2325, 0, 0], ["Sm", "3g", 0.5806, 0, 0.5], ["Ge", "1b", 0, 0, 0.5], ["Ge", "2c", "1/3", "2/3", 0]], "relaxed_in": "r²SCAN", "starting_structure": "a calculated one from the Materials Project"}, "values": {"unscreened_plasma_energy_of_free_electrons_eV": null, "polarisation_of_plasmon_and_onset": "none, as they are those of the mean ε", "lowest_plasmon_eV": null, "interband_onset_eV": null, "reflectance_percent": {"450 nm": 51, "550 nm": 50, "633 nm": 50, "650 nm": 50}, "permittivity_at_633_nm": {"ε1": 12, "ε2": 21}, "interband_ε2": {"0.5 eV": 14, "0.75 eV": 12, "1 eV": 11, "1.25 eV": 13, "1.5 eV": 16, "2 eV": 22, "3 eV": 13, "5 eV": 6.2}, "colour_CIELAB": {"L*": 77, "a*": -1, "b*": -1, "C*": 2}, "sunlight_absorbed_by_an_opaque_piece_percent": 52, "daylight_through_a_10_nm_film_percent": 20, "width_of_hyperbolic_range_eV": 0.0, "absorption_of_a_small_sphere_in_water_um2_per_um3": {"400 to 700 nm": 13, "700 to 1350 nm": 3.2}, "mean_interband_ε2_from_800_to_2500_nm": 13}, "ground_state": {"method": "r²SCAN", "program": "our DFT code", "energy_above_hull_meV_per_atom": 0, "magnetic_order_without_4f_moments": "none"}, "notes_on_the_results": {"notes": ["In this method it is a semimetal, whose few free carriers depend on how the Fermi level is smeared. Their plasma energy comes out about 0.7 eV (0.4 across c and 1.1 along c), which is too rough to count as a value, and the plasmon gets none either.", "Up to 8 eV, the mean ε₂ of the transitions between bands has local peaks of 23 at 2.4 eV and 8.0 at 5.4 eV. It is already over 1 at 0.3 eV, the lowest energy that is looked at, so no onset is given.", "At 633 nm, depending on the polarisation, it reflects 51% across c and 48% along c, a contrast of 3 points.", "Between 0.5 and 5 eV, a small sphere of it in water absorbs with its most prominent peak at 4.84 eV, where its cross-section for each volume is 75 μm² per μm³ and ε is −1.3 + 5.2i. The sphere's plasmon needs ε₁ near −3.5 and a small ε₂.", "From 3.61 eV to 4.68 eV, ε₁ is negative for one polarisation and positive for another, and that is the widest of several such stretches. But to count as hyperbolic it has to be larger in size than ε₂ in both, and no such range is 0.05 eV wide. Within that stretch it comes nearest at 4.31 eV, where ε is −2.7 + 8.6i across c and 3.1 + 9.8i along c.", "The remaining notes are on the crystal's structure and ground state.", "The ground state's bands, in r²SCAN, touch or overlap only slightly, and that functional can close a real gap."]}, "run_times": {"this_property": ["Our DFT code, r²SCAN single point with independent-particle optics (9 atoms, 360 k-points, 71 empty bands): 36 min on 4 vCPUs (AMD EPYC)."]}}